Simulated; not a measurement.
{"formula": "Cs2CoFeS4", "space_group": "Fddd", "property": "relaxed structure and formation energy", "method": {"name": "r²SCAN+rVV10", "program": "dft"}, "notes": ["A learned potential took the relaxation's first steps, and DFT finished it. No distortion of lower symmetry was looked for, except any that an order of spins or orbitals brings, so the crystal may be unstable against one.", "The hull is built from a list of measured and predicted phases of these elements, in the same method. Most of those were relaxed by a learned potential and then loosely by DFT, which in a few left the potential's cell as it was.", "In our tests the cohesive energies of 22 transition metals missed by 0.4 eV per atom on average, and a compound carries its elements' errors in proportion.", "The states at the Fermi level are averaged over about 0.1 eV.", "Our list of phases has no other structure of this formula, so none was compared.", "Without a U, r²SCAN+rVV10 can turn an insulating sulfide or selenide with moments into a metal, as r²SCAN did GaV₄S₈ in our tests, though most such metals had no gap in HSE06 either.", "r²SCAN+rVV10 can give a metal moments that are too large, or that the real one lacks, and can choose the wrong order."], "caution": "Some of these results are doubtful; see the notes after them.", "structure": {"origin_choice": 2, "cell": {"a": 5.474, "b": 13.691, "c": 24.159}, "sites": [["Cs", "16g", 0.125, 0.125, 0.4483], ["Co", "8a", 0.125, 0.125, 0.125], ["Fe", "8b", 0.125, 0.125, 0.625], ["S", "32h", 0.1273, 0.2842, 0.9252]], "relaxed_in": "r²SCAN+rVV10", "before_relaxation": {"source": "a calculated one from the Alexandria database", "space_group": "Fddd", "origin_choice": 2, "cell": {"a": 5.337, "b": 14.255, "c": 24.789}, "sites": [["Cs", "16g", 0.125, 0.125, 0.4484], ["Co", "8a", 0.125, 0.125, 0.125], ["Fe", "8b", 0.125, 0.125, 0.625], ["S", "32h", 0.1245, 0.2881, 0.9243]]}}, "values": {"formation_energy_eV_per_atom": -0.975, "energy_above_hull_meV_per_atom": 13, "cohesive_energy_eV_per_atom": 3.95, "band_gap_eV": 0.0, "states_at_fermi_level_per_eV_per_atom": 0.33, "unenhanced_sommerfeld_coefficient_mJ_per_K2_per_mol_of_atoms": 0.77, "density_g_per_cm3": 3.73, "volume_Å3_per_atom": 28.29, "magnetic_order": "ferrimagnetic", "kind_of_order_is_decided_in_this_method": false, "net_moment_μB_per_formula_unit": 1.0, "dimensions_of_bonding": 3, "is_polar": false, "nearest_neighbours_Å": {"Co–S": 2.2, "Fe–S": 2.22, "Cs–S": 3.53}, "neighbours": {"Cs": "8 S at 3.53 to 3.69 Å", "Co": "4 S at 2.20 Å and 2 Fe at 2.74 Å [CoS₄ tetrahedron, angles 104 to 113°]", "Fe": "4 S at 2.22 Å and 2 Co at 2.74 Å [FeS₄ tetrahedron, angles 103 to 114°]", "S": "1 Co at 2.20 Å, 1 Fe at 2.22 Å (Co–S–Fe 76°) and 4 Cs at 3.53 to 3.69 Å"}, "lowest_mixture_of_other_formulas": [{"formula": "Cs4Fe2S5", "space_group": "P-1", "share_of_atoms": 0.573, "formation_energy_eV_per_atom": -1.187, "structure_is_by_analogy": true}, {"formula": "Co3S4", "space_group": "Fd-3m", "share_of_atoms": 0.292, "formation_energy_eV_per_atom": -0.559, "structure_is_from": "the Materials Project"}, {"formula": "CsFeS2", "space_group": "Immm", "share_of_atoms": 0.083, "formation_energy_eV_per_atom": -1.096, "structure_is_from": "the Materials Project"}, {"formula": "Cs2S3", "space_group": "Cmc2_1", "share_of_atoms": 0.052, "formation_energy_eV_per_atom": -1.021, "structure_is_from": "the Materials Project"}], "energy_above_that_mixture_meV_per_atom": 13}, "notes_on_the_results": {"notes": ["Through its 4 S, Co shares edges with 2 Fe. Through its 4 S, Fe shares edges with 2 Co. That count leaves out Cs.", "The formation energy is relative to bcc Cs, ferromagnetic fcc Co (lower in r²SCAN+rVV10 than its usual form), ferromagnetic bcc Fe and orthorhombic S₈.", "The magnetic order is undecided, since the lowest states are too close to rank with confidence."], "on_the_method": {"known_error": "On compounds with a large volume per atom in our tests, it missed measured formation enthalpies by 0.06 eV per atom and volumes by 1.7% on average. Its competing phases and elements may have used any of our builds. Put on one zero, their energies agreed within 0.13 meV per atom in nine of ten, but about one magnetic run in fifty ended in another state."}}, "run_times": {"relaxation_and_ground_state": ["The learned potential PET-OMat, first guess at the structure, which DFT may not use (16 atoms): 10 s on 4 vCPUs (AMD EPYC).", "r²SCAN+rVV10 single point (16 atoms, 20 k-points, spin-polarised): 24 s on 4 vCPUs (Intel Xeon).", "r²SCAN+rVV10 single point, 19 runs: from 10 s (16 atoms, 160 k-points, light settings) to 90 s (16 atoms, 225 k-points, spin-polarised) on 16 vCPUs (Intel Xeon), summing to 15 min.", "r²SCAN+rVV10 relaxation, 9 runs: from 21 s (16 atoms, 80 k-points, 7 steps) to 2.2 min (16 atoms, 225 k-points, spin-polarised, 3 steps) on 16 vCPUs (Intel Xeon), summing to 8.8 min.", "r²SCAN+rVV10 single point with band energies, 2 runs (16 atoms, 225 k-points, spin-polarised): 54 s (bands at 28 k-points) and 72 s (bands at 133 k-points) on 16 vCPUs (Intel Xeon).", "Together these used 6.9 vCPU-hours."]}}